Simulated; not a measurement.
{"formula": "CdZnTe2", "space_group": "P3m1", "property": "point defect", "of": {"defect": "Te on Zn's site"}, "method": {"name": "r²SCAN+rVV10 supercell at one k-point, searched from several starting structures in PBEsol, corrected for its size, and set against HSE06's band edges", "program": "VASP 6.6.1, with our DFT code for the band edges and the permittivity, and pydefect 0.10.1 for the correction"}, "notes": ["Charges from +4 to −2 were calculated, in a supercell of 48 atoms whose images lie 11.5 Å apart. There, at one mean-value k-point, away from Γ, VASP relaxed 30 defect structures with PBEsol, and then, with r²SCAN+rVV10, the best at each charge that the defect held. A relaxation stops, often at its first step in the second functional, once it is predicted to gain under 4 meV more in the first or 8 meV in the second, and that gain is counted. One that runs out of steps may have up to 50 meV left. The size correction (after Kumagai and Oba) uses a static permittivity of 10.1 to 10.5 by axis.", "The remaining notes are on the crystal's structure and ground state.", "The gap in r²SCAN+rVV10 is typically 20 to 30% too narrow, by our tests.", "With spin–orbit coupling a gap in r²SCAN+rVV10 is usually too narrow, so it needn't be nearer the real one than the gap without."], "caution": "Some of these results are doubtful; see the notes after them.", "structure": {"cell": {"a": 4.434, "c": 7.355}, "sites": [["Cd", "1a", 0, 0, 0], ["Zn", "1b", "1/3", "2/3", 0.4924], ["Te", "1a", 0, 0, 0.3819], ["Te", "1b", "1/3", "2/3", 0.8508]], "relaxed_in": "r²SCAN+rVV10", "starting_structure": "a calculated one from the Alexandria database"}, "values": {"host_band_gap_eV": 1.69, "stable_charges": [1, 0, -2], "further_charges_may_be_stable": true, "transition_levels": [{"charges": "+1/0", "above_valence_band_eV": 0.21, "below_conduction_band_eV": 1.47}, {"charges": "0/-2", "above_valence_band_eV": 1.14, "below_conduction_band_eV": 0.55}], "formation_energy_with_fermi_level_at_valence_band_top_eV": {"+2": 1.16, "+1": 1.09, "0": 1.3, "-1": 2.49, "-2": 3.57}, "formation_energy_with_fermi_level_in_mid_gap_eV": 1.3, "growth_for_these_energies": {"favours_the_defect": "most", "chemical_potentials_from_elements_at_0_K_eV": {"Te": 0.0, "Zn": -1.07}, "in_equilibrium_with": ["the phases into which the crystal would decompose, in its place", "elemental Te", "solid ZnTe from the Materials Project"]}, "opposite_growth": {"chemical_potentials_from_elements_at_0_K_eV": {"Te": -1.03, "Zn": -0.04}, "in_equilibrium_with": ["the phases into which the crystal would decompose, in its place", "elemental Cd", "solid CdTe from the Materials Project", "solid ZnTe from the Materials Project"], "adds_to_formation_energy_eV": 2.07}, "unpaired_electrons": {"+1": 1, "0": 0, "-2": 0}, "capture_of_a_carrier": {"charge_before": -2, "captures": "hole", "zero_phonon_line_eV": 1.08, "relaxation_energy_eV": 0.4, "mean_phonon_energy_meV": 8, "huang_rhys_factor": 47.3, "classical_barrier_to_nonradiative_capture_eV": 0.29, "emission_peak_if_radiative_eV": 0.68, "emission_width_at_300_K_eV": 0.34}}, "ground_state": {"method": "r²SCAN+rVV10", "program": "our DFT code", "energy_above_hull_meV_per_atom": 25, "magnetic_order": "none"}, "notes_on_the_results": {"notes": ["Aligned by the mean electrostatic potential, HSE06's valence-band top lies 0.23 eV below r²SCAN+rVV10's, and its conduction-band bottom 0.22 eV above r²SCAN+rVV10's, whose gap is 1.24 eV with the supercell's settings. These values leave out spin–orbit coupling, which narrows the ground state's gap by 0.27 eV. Unless it is said below, a deep level stays put while those edges move, so its depth changes by that edge's shift.", "The level (0/−2) takes more than one electron at once, but there the charge −1 lies 0.06 eV higher, so near that a negative U isn't shown.", "At a charge of +1, with one unpaired electron and 81% of the atoms' spin on two Te, it has 4 Te at 2.86 to 3.41 Å, where Zn had 4 Te at 2.64 to 2.69 Å, and lies 0.6 Å off the site. At a charge of 0, it has 3 Te at 2.86 to 2.97 Å, where Zn had 4 Te at 2.64 to 2.69 Å (of which 1 Te is now 3.78 Å away), and lies 1.0 Å off the site. At a charge of −2, it has 1 Zn at 2.83 Å, 2 Te at 2.88 to 3.13 Å and 1 Cd at 2.90 Å, where Zn had 4 Te at 2.64 to 2.69 Å (of which 2 Te are now 3.78 to 3.90 Å away), and lies 1.8 Å off the site, and one Te atom has moved 1.4 Å away from the defect's site.", "At a charge of +2 it or the atoms near it can rearrange, but the best such structure that was found misses being stable by 0.08 eV where it comes nearest: it has 4 Te at 2.86 to 3.03 Å, where Zn had 4 Te at 2.64 to 2.69 Å.", "These energies put the crystal 25 meV per atom above its competing phases of other formulas, which is within the functional's error, so it is taken as level with them, which narrows the chemical potentials' range or fixes them.", "At a charge of −2 the defect can capture a hole from the valence-band top, which frees 1.08 eV. The atoms then move, by 14.0 amu^½ Å in mass-weighted distance, and give 0.40 eV to phonons, so the emission peaks at 0.68 eV. Of that relaxation, 0.03 eV is the correction for the cell's size, mostly for the ions' polarisation beyond it. The motion and its forces are only those within the cell. By the forces that set off that motion, the phonons' mean energy is 8 meV, and so the Huang–Rhys factor is 47. That makes the band 0.14 eV wide at half its height in the cold, and 0.34 eV at 300 K. The two states' parabolas cross 0.29 eV up, which is the classical barrier to capture without light. Any error in HSE06's gap passes into these energies. This capture is at the level (−1/−2), 1.08 eV above the valence-band top and 0.61 eV below the conduction-band bottom. That isn't among the levels above, since the state at a charge of −1 misses being stable by 0.06 eV where it comes nearest. In that state, with one unpaired electron and 58% of the atoms' spin on one Te, it has 3 Te at 2.91 to 3.27 Å, where Zn had 4 Te at 2.64 to 2.69 Å (of which 1 Te is now 3.82 Å away), and lies 1.4 Å off the site, and one Te atom has moved 0.9 Å away from the defect's site. Stiff modes rule the phonons' mean energy, so the Huang–Rhys factor is a lower bound. In our tests in GaN, this method's emission peaks were 0.15 to 0.9 eV too low.", "The level (+1/0) lies inside r²SCAN's own valence band, and would leave the gap if it moved with that edge to HSE06's. Only the nearest neighbours are listed, so longer bonds may be left out.", "The remaining notes are on the crystal's structure and ground state.", "Another structure of this formula, one from the Materials Project in space group I-42d, lies 22 meV per atom below the crystal."], "on_the_method": {"known_error": "This sort of defect wasn't checked systematically, but donors' levels deeper than 0.1 eV were 0.4 eV from measured ones on average, and anion vacancies' 0.6 eV; formation energies were 0.5 eV off for Schottky and Frenkel pairs, nearly all in halides, and a like calculation of neutral oxygen vacancies was 0.8 eV off."}}, "run_times": {"this_property": ["Our DFT code, r²SCAN single point, 2 runs (4 atoms): 3 s (75 k-points) and 6 s (375 k-points) on 4 vCPUs (AMD EPYC).", "Our DFT code, r²SCAN single point with band energies, 2 runs (4 atoms, 75 k-points): 4 s (bands at 7 k-points) and 7 s (bands at 68 k-points) on 4 vCPUs (AMD EPYC).", "Our DFT code, HSE06 single point (4 atoms, 144 k-points): 20 s on 16 vCPUs (AMD EPYC).", "Our DFT code, r²SCAN single point with band energies (4 atoms, 196 k-points, bands at 4 k-points): 6 s on 4 vCPUs (AMD EPYC).", "Our DFT code, r²SCAN DFPT Γ-point phonons, permittivity and Born charges with their ground state (4 atoms, 240 k-points, 756-point k-mesh for the density and further k-points of its own for the field's response): 38 s on 16 vCPUs (AMD EPYC).", "pydefect, finite-size charge corrections, 29 runs: 2 to 3 s each on 4 vCPUs (AMD EPYC), summing to 63 s.", "Its runs, timed or not, include those on the perfect crystal, and any on an element, but not those behind its hull of competing phases."]}}